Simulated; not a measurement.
{"title": "Selective deposition: the packing of a layer of IiPr [1,3-diisopropylimidazol-2-ylidene] on bare Ru(0001)", "series": [{"series": "Selective deposition: a layer of IiPr [1,3-diisopropylimidazol-2-ylidene] on each surface", "what_changes": "the surface"}, {"series": "Selective deposition: a layer of each inhibitor on bare Ru(0001)", "what_changes": "the inhibitor"}], "layer": "a layer of C₉H₁₅N₂ from IiPr, held by N–Ru and C–Ru bonds", "equation": "IiPr → C₉H₁₅N₂* + ½ H₂", "notation": "A star marks what is bound to the surface.", "method": {"slab": "The slab was cut from the bulk crystal, with 4 atomic layers. The lowest 2 are held at the bulk's places. Its pattern was then repeated in a wider cell. For this record DFT relaxed all but the 50 held atoms of the slab's 100 (Ru₁₀₀), in a periodic cell of 13.49 by 13.49 Å at 120° (1.57 nm²) that is 25 Å high.", "dft": "Plane-wave PAW DFT, with a cutoff of 510 eV (around which the plane waves fade out), a 2×2 mesh of k-points shifted from Γ by 0.5 and 0.5 of a step, Gaussian smearing of 0.2 eV and a dipole correction. Each gas is one molecule in a box, at the same cutoff. Structures were converged on r²SCAN+rVV10's own forces, nearly always to 0.04 eV/Å, and to 0.1 unless a doubt says otherwise, by our optimiser, in which a learned potential only chooses the next point. Each energy is then a single point with a search for lower electronic states, magnetic ones included. The values in optB88-vdW, rev-vdW-DF2 and RPBE are such single points on r²SCAN+rVV10's structures, and not those methods' own minima or saddles. RPBE has no dispersion term, so can put a state that dispersion binds, as it does a large adsorbed molecule, far too high.", "form": "Its form is the product of a first reaction on the clean face: scission of one of its C–H bonds. Our rule on r²SCAN+rVV10's rates picked it as the likeliest to last, of the forms that were calculated. The hydrogen that it leaves on the face is taken to go as H₂, with no barrier calculated. The fragment may well go on to lose more, which this layer leaves out.", "search": "Molecules were added one at a time, from 405 starts in all, which the potential PET-MAD (PET-MAD-S 1.6, learned from r²SCAN without spin), with D3(BJ) added, relaxed and ranked. The molecules could change their sites, and evenly spaced starts were tried too. The best were also annealed from 450 K with a second learned potential. At each listed coverage DFT took a few steps from the best few of each search, and relaxed the lowest. A lower packing may exist.", "lower_forms": "In r²SCAN+rVV10, the search for a precursor's reactions on this layer found the cell with 3 molecules 0.27 eV lower. DFT relaxed each such form, in which molecules or protons have moved. The energies below are the lowest forms', but the structures, their other properties and the run times are the first search's. RPBE wasn't run on all those forms, so some energies lack it."}, "known_errors": ["This method's transition states missed our check against measurements: r²SCAN+rVV10 put 18 of 19, mostly of small molecules on silicon and metals, lower against the gas than experiments do, and was off by 0.38 eV on average (76% of their mean size, or 3.7 decades in a rate at 250 °C), and rev-vdW-DF2 by 0.30 eV (59%). A second check judged r²SCAN+rVV10's mean errors by pass marks that we fixed beforehand. Its measurements are mostly of small molecules, and its desorptions mostly of weakly bound ones, near 200 K. The 55 free-energy barriers to desorption from metals were 22% off, mostly too high, which passes, but is no better than guessing one value for all (rev-vdW-DF2 was 30% off, mostly too low, and misses). Without Au and Ag r²SCAN+rVV10's error is 32%, which would miss. The 31 on bare oxides and graphite were 18% off, which passes (rev-vdW-DF2 was 29% off, and misses). The 20 prefactors of desorption were 1.5 decades off, mostly too high, which only just passes, but is no better than guessing one value for all. The 16 free-energy barriers to a first reaction on metals were 26% off, mostly too low, which misses (rev-vdW-DF2 was 26% off, mostly too low, and misses). The 14 free-energy barriers to a layer's decomposition on metals were 51% off, mostly too high, which misses, and is no better than guessing one value for all (rev-vdW-DF2 was 50% off, and misses). The worst was four times too high, in a perfect layer that left its fragments no free site, and 3 more layers gave no value. The 10 chances that a precursor reacts at a collision were 4.2 decades off, too high in 8, which misses, and is no better than guessing one value for all (rev-vdW-DF2 was 4.0 decades off, too high in 8, and misses). About half of those references are our estimates from the dose that saturates a face, whereas the calculation is for its best site. The 12 chances that H₂ or CH₄ reacts at a collision with a metal were 1.6 decades off, too high in 12, which passes (rev-vdW-DF2 was 1.0 decades off, too high in 10, and passes). The 43 full layers' densities were 27% off, which misses. On metals the outcome was right for 42 of 43 molecules that react on heating, and 18 of 27 that leave whole, which misses. Another 5 of its slowest cases hadn't ended. No rate was checked for a precursor of Mo, Ru or Hf, on a native oxide, or for any precursor on a layer.", "Of 30 random early layers that were searched again, twice as hard and from another seed, 28 (nine on conductors) were compared in r²SCAN+rVV10, as the other two had since been given another form. The full layer's count changed in 10 (36%), by one molecule in seven and by two in three, so its density is rough. At the same coverage the mean energy of adding moved by 0.05 eV on average (4% of its mean size), either way. The first molecule's moved by over 0.1 eV in five, and by 0.69 eV (32%) at most.", "Every molecule takes one form, that of the first on the clean face, and counts only if it lies about as close to the face as that. Later reactions, such as further bonds to the face or cross-links, are left out, as are the barriers to adding each molecule. The cell holds a whole number of molecules, so the density comes in steps of 0.63 per nm². A real layer has disorder and gaps that so small a cell can't show.", "Energies are electronic ones, extrapolated to no smearing, with no zero-point, thermal or entropy terms and no spin–orbit coupling. They hold for this slab and coverage, and the slab's size wasn't varied for this case.", "These are calculated steps on ideal slabs, and no forecast of whether or where a film grows, even where the methods agree. A rule that we built on such steps called 22 of 50 published cases of selective deposition rightly (44%), where always saying “no selectivity” gets 25."], "doubts": ["Some of these results are doubtful; see the notes after them."], "coverages": {"about": "An energy of adding is the equation's, for each molecule that was added since the row before, and is negative where that is favourable. Heights are those of each molecule's top atom above the clean face's four highest heavy atoms. The hidden share and the widest opening (a circle's diameter) are of the molecules' van der Waals spheres, seen from straight above. The spacing is the mean distance to the nearest molecule's foot. Charges are Bader's, for each molecule's largest fragment. All but the energies are r²SCAN+rVV10's.", "in_order": [{"molecules": 0, "per_nm2": 0.0, "dipole_e_Å": 0.04, "work_function_eV": 5.14}, {"molecules": 1, "per_nm2": 0.6, "energy_of_adding_eV": {"r²SCAN+rVV10": -2.81, "rev-vdW-DF2": -2.4, "optB88-vdW": -2.32, "RPBE": 0.24}, "bonds_to_the_face": {"N–Ru": {"for_each_molecule": 2.0, "mean_Å": 2.19}, "C–Ru": {"for_each_molecule": 4.0, "mean_Å": 2.23}}, "heights_Å": [4.8], "spacing_Å": 13.5, "hidden_share": 0.35, "widest_opening_Å": 7.2, "charge_e": -0.48, "dipole_e_Å": 1.17, "work_function_eV": 3.83}, {"molecules": 2, "per_nm2": 1.3, "bonds_to_the_face": {"N–Ru": {"for_each_molecule": 2.0, "mean_Å": 2.21}, "C–Ru": {"for_each_molecule": 4.5, "mean_Å": 2.23}}, "heights_Å": [4.8, 4.9], "spacing_Å": 7.3, "hidden_share": 0.67, "widest_opening_Å": 6.1, "charge_e": -0.63, "dipole_e_Å": 1.84, "work_function_eV": 3.06}, {"molecules": 3, "per_nm2": 1.9, "is": "the full layer", "energy_of_adding": "In r²SCAN+rVV10 it's -1.43 eV between the first search's packings, and -1.71 between the lowest forms found. What lowered one of the two cells may lower the other too, so it probably lies between those.", "bonds_to_the_face": {"N–Ru": {"for_each_molecule": 2.0, "mean_Å": 2.21}, "C–Ru": {"for_each_molecule": 4.3, "mean_Å": 2.23}}, "heights_Å": [4.9, 5.0, 5.1], "spacing_Å": 6.2, "hidden_share": 0.93, "widest_opening_Å": 1.7, "charge_e": -0.7, "dipole_e_Å": 2.23, "work_function_eV": 2.59}, {"molecules": 4, "per_nm2": 2.5, "is": "one more than the full layer", "energy_of_adding": "In r²SCAN+rVV10 it's +0.89 eV between the first search's packings, and +1.16 between the lowest forms found. What lowered one of the two cells may lower the other too, so it probably lies between those.", "bonds_to_the_face": {"N–Ru": {"for_each_molecule": 1.2, "mean_Å": 2.23}, "C–Ru": {"for_each_molecule": 3.2, "mean_Å": 2.22}}, "heights_Å": [4.8, 5.0, 5.6, 9.4], "spacing_Å": 4.9, "hidden_share": 0.98, "widest_opening_Å": 0.5, "charge_e": -0.57, "dipole_e_Å": 2.4, "work_function_eV": 2.39}]}, "full_layer": {"criterion": "By our own criterion the layer is full once further molecules would each gain over 2.0 eV less than the first, on average. That is, roughly and within bounds of our own, how much more weakly a molecule could bind and still be taken up and stay at 200 °C.", "molecules": 3, "per_nm2": 1.9, "count_by_each_method_among_the_listed_coverages": {"r²SCAN+rVV10": 3, "rev-vdW-DF2": 3, "optB88-vdW": 3}}, "values": [{"quantity": "the energy of adding the first molecule", "eV": {"r²SCAN+rVV10": -2.81, "rev-vdW-DF2": -2.4, "optB88-vdW": -2.32, "RPBE": 0.24}, "agreement": "The slab's 3 methods with dispersion agree on the sign, and span 0.49 eV, or 17% of r²SCAN+rVV10's value. RPBE, without dispersion, has the opposite sign to r²SCAN+rVV10."}, {"quantity": "the mean energy of adding a molecule, up to the full layer", "eV": {"r²SCAN+rVV10": -2.31, "rev-vdW-DF2": -1.91, "optB88-vdW": -1.84}, "agreement": "The slab's 3 methods with dispersion agree on the sign, and span 0.47 eV, or 20% of r²SCAN+rVV10's value."}], "notes": ["On a 3×3 mesh of k-points, r²SCAN+rVV10 moves the first molecule's energy by +0.04 eV (1%).", "On a 3×3 mesh of k-points, r²SCAN+rVV10 moves the full layer's mean energy by +0.03 eV (1%).", "optB88-vdW's values are less sure, since the program warned of the cell with 4 molecules (density in vacuum).", "rev-vdW-DF2's values are less sure, since the program warned of the cell with 4 molecules (density in vacuum).", "RPBE's values are less sure, since the program warned of the cell with 4 molecules (density in vacuum)."], "structure": {"about": "The full layer as r²SCAN+rVV10 relaxed it, in Å, without the hydrogens on carbon. The vacuum lies along +z.", "cell_in_the_plane": [[13.49, 0.0], [-6.74, 11.68]], "molecules": ["C -6.75 13.72 15.80; C -6.75 12.29 15.31; C -6.90 11.29 16.45; N -5.52 12.01 14.50; C -5.51 10.69 13.88; N -4.37 10.00 14.49; C -4.61 8.65 15.12; C -4.20 7.54 14.16; C -3.92 8.54 16.47; C -3.63 10.98 15.20; C -4.29 12.15 15.20", "C 7.31 3.63 16.79; C 6.80 3.01 15.49; C 5.90 1.83 15.82; N 7.98 2.62 14.60; C 7.94 1.33 13.92; N 9.13 0.65 14.40; C 9.11 -0.76 14.88; C 10.37 -1.47 14.47; C 8.84 -0.81 16.38; C 9.92 1.58 15.10; C 9.27 2.74 15.20", "C 5.98 6.33 15.68; C 4.65 6.93 15.27; C 3.91 7.46 16.49; N 3.80 5.94 14.53; C 2.60 6.52 13.91; N 1.48 5.84 14.54; C 0.38 6.62 15.23; C 0.06 7.90 14.49; C -0.83 5.75 15.46; C 2.02 4.79 15.32; C 3.36 4.84 15.31"], "atoms_of_the_face_that_they_are_bonded_to": "Ru 9.47 0.77 12.29; Ru 6.71 0.75 12.41; Ru 1.34 0.84 12.35; Ru 8.07 3.15 12.38; Ru 4.11 5.44 12.37; Ru 1.32 5.42 12.37; Ru 8.14 7.72 12.34; Ru 2.68 7.79 12.33; Ru -0.03 7.81 12.34; Ru -2.72 7.78 12.29; Ru 6.73 10.09 12.40; Ru 4.04 10.11 12.36; Ru -4.00 10.12 12.34"}, "notes_on_the_results": {"doubts": ["The program warned of the cell with 4 molecules (density in vacuum)."]}, "run_times": ["search for a layer's packing with the learned potential PET-MAD and D3(BJ), 5 runs (126 to 230 atoms): 403 to 1,304 s each on 32 vCPUs (AMD EPYC).", "r²SCAN+rVV10 relaxation, with the learned potential PET-MAD choosing the steps, 3 runs (100 to 152 atoms): 84 to 471 s each on 16 vCPUs (AMD EPYC, Intel Xeon).", "r²SCAN+rVV10 single point, with a search for lower electronic states, 7 runs (100 to 204 atoms): 1,096 to 3,853 s each on 16 vCPUs (AMD EPYC, Intel Xeon).", "anneals by molecular dynamics, and relaxations with a learned potential, and not DFT, 4 runs (126 to 204 atoms): 171 to 201 s each on one shared H100.", "r²SCAN+rVV10 start of a relaxation, with the learned potential PET-MAD choosing the steps, 20 runs (126 to 204 atoms): 161 to 2,699 s each on 16 vCPUs (AMD EPYC, Intel Xeon).", "r²SCAN+rVV10 relaxation of a molecule in the DFT code, with the learned potential PET-MAD choosing the steps, 2 runs (2 to 27 atoms): 13 to 125 s each on 8 vCPUs (AMD EPYC, Intel Xeon).", "r²SCAN+rVV10 single point of a molecule in the DFT code, with a search for lower electronic states, 2 runs (2 to 27 atoms): 14 to 37 s each on 8 vCPUs (AMD EPYC).", "search for a layer's weakest molecule with the learned potential PET-MAD and D3(BJ) (178 atoms): 58 s on 16 vCPUs (AMD EPYC).", "rev-vdW-DF2 single point, with a search for lower electronic states, 5 runs (100 to 204 atoms): 384 to 1,351 s each on 16 vCPUs (AMD EPYC, Intel Xeon).", "optB88-vdW single point, with a search for lower electronic states, 5 runs (100 to 204 atoms): 555 to 1,729 s each on 16 vCPUs (AMD EPYC, Intel Xeon).", "RPBE single point, with a search for lower electronic states, 5 runs (100 to 204 atoms): 387 to 2,903 s each on 16 vCPUs (AMD EPYC, Intel Xeon).", "rev-vdW-DF2 single point of a molecule in the DFT code, with a search for lower electronic states, 2 runs (2 to 27 atoms): 14 to 63 s each on 8 vCPUs (AMD EPYC, Intel Xeon).", "optB88-vdW single point of a molecule in the DFT code, with a search for lower electronic states, 2 runs (2 to 27 atoms): 14 to 62 s each on 8 vCPUs (AMD EPYC, Intel Xeon).", "RPBE single point of a molecule in the DFT code, with a search for lower electronic states, 2 runs (2 to 27 atoms): 7 to 38 s each on 8 vCPUs (AMD EPYC, Intel Xeon).", "r²SCAN+rVV10 single point, with a search for lower electronic states, 3 runs (100 to 178 atoms): 806 to 2,681 s each on 32 vCPUs (AMD EPYC, Intel Xeon)."]}